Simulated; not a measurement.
{"formula": "NaRhO(AsO4)", "space_group": "C2/c", "property": "band gap", "method": {"name": "HSE06, without phonons or spin–orbit coupling", "program": "dft", "known_error": "In our tests HSE06 left no gap in two magnets that are measured to have one of about 1 eV or more."}, "notes": ["The calculation keeps the crystal's symmetry, so it could miss a gap that needs orbitals or charges to order, or atoms to pair.", "Spin–orbit coupling, which is left out, can open a gap in a partly filled 4d or 5d shell.", "The remaining notes are on the crystal's structure and ground state.", "Without a U, r²SCAN can turn an insulating oxide or halide with moments into a metal.", "r²SCAN can give a metal moments that are too large, or that the real one lacks, and can choose the wrong order."], "caution": "The crystal's structure or ground state is in some doubt; see the notes after the results.", "structure": {"cell": {"a": 6.665, "b": 8.806, "c": 7.042, "beta": 114.8}, "sites": [["Na", "4e", 0, 0.3352, 0.25], ["Rh", "4a", 0, 0, 0], ["As", "4e", 0, 0.6876, 0.25], ["O", "4e", 0, 0.0768, 0.25], ["O", "8f", 0.1188, 0.2077, 0.6229], ["O", "8f", 0.1846, 0.4311, 0.9286]], "relaxed_in": "r²SCAN", "starting_structure": "a calculated one from the Alexandria database"}, "values": {"band_gap_eV": 0.0, "sizes_of_the_largest_moments_within_atomic_spheres_μB": {"O": 0.12}}, "ground_state": {"method": "r²SCAN", "program": "dft", "energy_above_hull_meV_per_atom": 28, "band_gap_eV": 0.0, "magnetic_order": "ferromagnetic", "kind_of_order_is_decided_in_this_method": false}, "notes_on_the_results": {"notes": ["Neither spin has a gap at the Fermi level in HSE06.", "The remaining notes are on the crystal's structure and ground state.", "The magnetic order is undecided, since a rougher run with opposed spins, which are slight within the atomic spheres, ended near or below parallel spins and wasn't followed up."]}, "run_times": {"this_property": ["HSE06 single point with band energies, 2 runs (16 atoms, 84 k-points, bands at 13 k-points, spin-polarised): 41 to 45 s each on 16 vCPUs (AMD EPYC).", "PBEsol+U single point, 6 runs (16 atoms, 18 k-points, spin-polarised): 9 to 12 s each on 4 vCPUs (Intel Xeon), summing to 67 s.", "PBEsol+U search for the lowest filling of the orbitals (16 atoms, 18 k-points, spin-polarised, light settings): 2.0 min on 4 vCPUs (Intel Xeon).", "Together these used 36 vCPU-minutes."]}}